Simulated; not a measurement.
{"formula": "AgAlCr4Te8", "space_group": "F-43m", "property": "relaxed structure and formation energy", "method": {"name": "r²SCAN+rVV10", "program": "dft", "known_error": "On compounds with a large volume per atom in our tests, it missed measured formation enthalpies by 0.06 eV per atom and volumes by 1.7% on average. Its competing phases and elements may have used one too. Put on one zero, their energies agreed within 0.13 meV per atom in nine of ten, but about one magnetic run in fifty ended in another state."}, "notes": ["A learned potential took the relaxation's first steps, and DFT finished it. No distortion of lower symmetry was looked for, except any that an order of spins or orbitals brings, so the crystal may be unstable against one.", "The values with spin–orbit coupling rest on a further run, with no atom moved and the spins started along c. All the others leave it out.", "The hull is built from a list of measured and predicted phases of these elements, in the same method. Most of those were relaxed by a learned potential and then loosely by DFT, which in a few left the potential's cell as it was.", "In our tests the cohesive energies of 22 transition metals missed by 0.4 eV per atom on average, and a compound carries its elements' errors in proportion.", "A label such as Te1 counts that element's sites, in the structure's order.", "Our list of phases has no other structure of this formula, so none was compared.", "r²SCAN+rVV10 can choose the wrong magnetic order, or give one to a crystal that really has none."], "caution": "Some of these results are doubtful; see the notes after them.", "structure": {"cell": {"a": 11.445}, "sites": [["Ag", "4a", 0, 0, 0], ["Al", "4c", 0.25, 0.25, 0.25], ["Cr", "16e", 0.6279, 0.6279, 0.6279], ["Te", "16e", 0.3837, 0.3837, 0.3837], ["Te", "16e", 0.8629, 0.8629, 0.8629]], "relaxed_in": "r²SCAN+rVV10", "before_relaxation": {"source": "a calculated one, made by putting other elements into a structure from the Materials Project or the Crystallography Open Database and relaxing it with the learned potential PET-OMat", "space_group": "F-43m", "cell": {"a": 11.51}, "sites": [["Ag", "4a", 0, 0, 0], ["Al", "4c", 0.25, 0.25, 0.25], ["Cr", "16e", 0.6278, 0.6278, 0.6278], ["Te", "16e", 0.385, 0.385, 0.385], ["Te", "16e", 0.8621, 0.8621, 0.8621]]}}, "values": {"formation_energy_eV_per_atom": -0.438, "energy_above_hull_meV_per_atom": 0, "cohesive_energy_eV_per_atom": 3.43, "band_gap_eV": 0.12, "gap_is_direct": true, "least_direct_gap_eV": 0.12, "density_g_per_cm3": 6.04, "volume_Å3_per_atom": 26.77, "magnetic_order": "ferromagnetic", "kind_of_order_is_decided_in_this_method": false, "net_moment_μB_per_formula_unit": 12.0, "formation_energy_with_spin_orbit_eV_per_atom": -0.431, "band_gap_with_spin_orbit_eV": 0.0, "dimensions_of_bonding": 3, "is_polar": false, "nearest_neighbours_Å": {"Al–Te": 2.65, "Cr–Te": 2.69, "Ag–Te": 2.72}, "neighbours": {"Ag": "4 Te at 2.72 Å [AgTe₄ tetrahedron]", "Al": "4 Te at 2.65 Å [AlTe₄ tetrahedron]", "Cr": "6 Te (3 at 2.69 and 3 at 2.80 Å) [CrTe₆ octahedron, angles 84 to 95°]", "Te1": "1 Al at 2.65 Å and 3 Cr at 2.80 Å", "Te2": "3 Cr at 2.69 Å and 1 Ag at 2.72 Å"}, "shortest_distances_of_other_pairs_Å": {"Cr–Cr": 3.95}, "lowest_mixture_of_other_formulas": [{"formula": "Cr2Te3", "space_group": "P-31c", "share_of_atoms": 0.714, "formation_energy_eV_per_atom": -0.454, "structure_is_from": "the Materials Project"}, {"formula": "AgAlTe2", "space_group": "I-42d", "share_of_atoms": 0.286, "formation_energy_eV_per_atom": -0.398, "structure_is_from": "the Materials Project"}], "energy_above_that_mixture_meV_per_atom": 0}, "notes_on_the_results": {"notes": ["Another state ties with parallel spins, which are shown by convention.", "Through its 4 Te, Ag shares corners with 12 Cr. Through its 4 Te, Al shares corners with 12 Cr. Through its 6 Te, Cr shares edges with 6 Cr, and corners with 3 Ag and 3 Al.", "The formation energy is relative to fcc Ag, fcc Al, antiferromagnetic bcc Cr and trigonal Te.", "The relaxed crystal is itself among the listed phases, one built by analogy with a form of AgAlCr₄S₈.", "The magnetic order is undecided, since the lowest states are too close to rank with confidence.", "The gap depends on the order: in r²SCAN+rVV10 and on the same k-points, another state, with opposed spins and no net moment, has a gap that is 0.45 eV wider.", "The band gap is direct, at Γ. Both edges of the gap belong to the minority spin.", "With spin–orbit coupling any gap is at most 0.02 eV.", "Calculated moments can open a gap as narrow as this crystal's in one that is really a metal, as r²SCAN's do in TaSe₂, though a real gap may also be wider."]}, "run_times": {"relaxation_and_ground_state": ["The learned potential PET-OMat, first guess at the structure, which DFT may not use (14 atoms): 5 s on 4 vCPUs (AMD EPYC).", "r²SCAN+rVV10 single point, 5 runs (14 atoms, spin-polarised): from 18 s (3×3×3 k-mesh) to 37 s (5×5×5 k-mesh) on 4 vCPUs (AMD EPYC), summing to 2.3 min.", "r²SCAN+rVV10 single point, 5 runs (spin-polarised): from 11 s (14 atoms, 4×4×4 k-mesh, light settings) to 51 s (28 atoms, 64 k-points) on 16 vCPUs (AMD EPYC), summing to 2.0 min.", "r²SCAN+rVV10 relaxation (14 atoms, 5×5×5 k-mesh, spin-polarised, 5 steps): 19 s on 16 vCPUs (AMD EPYC).", "r²SCAN+rVV10 single point with band energies, 3 runs (14 atoms, 128 k-points, spin-polarised): from 12 s (bands at 2 k-points) to 26 s (bands at 32 k-points) on 16 vCPUs (AMD EPYC), summing to 52 s.", "r²SCAN+rVV10 single point with band energies (14 atoms, 3×3×3 k-mesh, bands at 10 k-points, spin-polarised): 37 s on 4 vCPUs (AMD EPYC).", "r²SCAN+rVV10+SOC single point with band energies (14 atoms, 3×3×3 k-mesh, bands at 10 k-points): 93 s on 16 vCPUs (AMD EPYC).", "Together these used 88 vCPU-minutes."]}}